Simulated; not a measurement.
{"formula": "C22H14", "space_group": "P2_1", "property": "point defect", "of": {"defect": "C vacancy", "site": ["C", "2a", 0.3959, 0.4555, 0.585]}, "method": {"name": "r²SCAN+rVV10 supercell at one k-point, searched from several starting structures in PBEsol, corrected for its size, and set against HSE06's band edges", "program": "VASP 6.6.1, with our DFT code for the band edges and the permittivity, and pydefect 0.10.1 for the correction"}, "notes": ["The remaining notes are on the crystal's structure and ground state.", "In a crystal of molecules, the gap in r²SCAN+rVV10 was typically 35 to 45% narrower than by G₀W₀ in our tests."], "caution": "Some of these results are doubtful; see the notes after them.", "structure": {"cell": {"a": 8.33, "b": 5.948, "c": 13.329, "beta": 89.36}, "sites": [["C", "2a", -0.0002, 0.0104, 0.1569], ["C", "2a", 0.0381, 1.0091, 0.2573], ["C", "2a", 0.0534, 0.8377, 0.0931], ["C", "2a", 0.1269, 1, 0.4712], ["C", "2a", 0.1291, 0.8336, 0.2991], ["C", "2a", 0.1419, 0.6631, 0.1317], ["C", "2a", 0.1702, 0.9957, 0.5698], ["C", "2a", 0.1718, 0.8265, 0.4039], ["C", "2a", 0.1796, 0.656, 0.2345], ["C", "2a", 0.2604, 0.6423, 0.4414], ["C", "2a", 0.2614, 0.817, 0.6099], ["C", "2a", 0.2682, 0.4741, 0.275], ["C", "2a", 0.2682, 0.9846, 0.783], ["C", "2a", 0.3064, 0.467, 0.374], ["C", "2a", 0.3051, 0.6372, 0.5454], ["C", "2a", 0.3082, 0.8129, 0.7141], ["C", "2a", 0.3156, 0.9729, 0.8818], ["C", "2a", 0.3959, 0.4555, 0.585], ["C", "2a", 0.3982, 0.6267, 0.7498], ["C", "2a", 0.4047, 0.7885, 0.9163], ["C", "2a", 0.4408, 0.4507, 0.6827], ["C", "2a", 0.4451, 0.6184, 0.8509], ["H", "2a", -0.0033, 0.1464, 0.3039], ["H", "2a", 0.025, 0.8423, 0.014], ["H", "2a", 0.0728, 0.6465, 0.8721], ["H", "2a", 0.0577, 0.1419, 0.4449], ["H", "2a", 0.1334, 0.1338, 0.6176], ["H", "2a", 0.1845, 0.5275, 0.0838], ["H", "2a", 0.199, 0.129, 0.7595], ["H", "2a", 0.2818, 0.1067, 0.9332], ["H", "2a", 0.3059, 0.3397, 0.2252], ["H", "2a", 0.3739, 0.3242, 0.4008], ["H", "2a", 0.4307, 0.3171, 0.5371], ["H", "2a", 0.4403, 0.7789, 0.9942], ["H", "2a", 0.4847, 0.975, 0.1249], ["H", "2a", 0.4904, 0.8101, 0.2889]], "relaxed_in": "r²SCAN+rVV10", "starting_structure": "a measured one from the Crystallography Open Database"}, "values": {"host_band_gap_eV": 2.96, "stable_charges": [0], "transition_levels": [], "formation_energy_with_fermi_level_at_valence_band_top_eV": {"0": -0.03, "-1": 3.54}, "formation_energy_with_fermi_level_in_mid_gap_eV": -0.03, "growth_for_these_energies": {"chemical_potentials_from_elements_at_0_K_eV": {"C": 0.0}, "in_equilibrium_with": ["the phases into which the crystal would decompose, in its place", "elemental C", "solid CH₄ from the Materials Project"]}}, "ground_state": {"method": "r²SCAN+rVV10", "program": "our DFT code", "energy_above_hull_meV_per_atom": 135, "magnetic_order": "none"}, "notes_on_the_results": {"notes": ["Charges from +2 to −2 were calculated, in a supercell of 144 atoms whose images lie 10.2 Å apart. There, at one mean-value k-point, away from Γ, VASP relaxed ten defect structures with PBEsol, and then, with r²SCAN+rVV10, the best at each charge that the defect held. A relaxation stops, often at its first step in the second functional, once it is predicted to gain under 4 meV more in the first or 8 meV in the second, and that gain is counted. One that runs out of steps may have up to 50 meV left. The size correction (after Kumagai and Oba) uses a static permittivity of 2.8 to 4.9 by axis. Of three sites it is on the one that is lowest at a charge of 0, by 0.40 and 1.86 eV in PBEsol. Its other charges were started only there, and on another site its levels may differ. Of the 22 sites that C has, only three were calculated.", "Aligned by the mean electrostatic potential, HSE06's valence-band top lies 0.22 eV below r²SCAN+rVV10's, and its conduction-band bottom 0.34 eV above r²SCAN+rVV10's, whose gap is 2.41 eV with the supercell's settings. Unless it is said below, a deep level stays put while those edges move, so its depth changes by that edge's shift.", "The defect is neutral at every Fermi level, with no level in the gap.", "At a charge of 0, one H atom nearby moves 1.8 Å, into the empty site, and then has 1 C at 1.10 Å, while 2 other H atoms move 1.0 to 1.5 Å, and 3 atoms have between them formed 1 C–H bond of 1.10 Å and 1 C–C bond of 1.51 Å.", "At a charge of −2 it or the atoms near it can rearrange, but the best such structure that was found misses being stable by 0.65 eV where it comes nearest: one H atom nearby moves 2.1 Å, and then has 1 C at 1.11 Å, while one other H atom moves 1.5 Å towards the site, and 4 atoms have between them formed 1 C–H bond of 1.11 Å and 1 C–C bond of 1.41 Å.", "By these energies the crystal can't form from H₂ at 1000 K and 1 bar (−0.71 eV for H), so, of the growths that its competing phases allow, the one that needs the least of that gas is taken, whether or not it is the best. These energies put the crystal 135 meV per atom above its competing phases of other formulas, so it is taken as level with them, which narrows the chemical potentials' range or fixes them.", "These numbers aren't settled, and are only for information. With the Fermi level at the valence-band top, the formation energy came out at 6.55 eV at a charge of −2.", "No growth is in equilibrium with so unstable a crystal. Its own atoms' chemical potentials are on average 0.14 eV higher than those that are used, and one element's may be many times that, which would shift the formation energies, but not the levels. When neutral it costs about nothing, so it mixes freely with the host.", "Only the nearest neighbours are listed, so longer bonds may be left out. HSE06 often makes so wide a gap too narrow, by a few tenths of an eV or, in the widest, by over 2 eV, so levels may lie further from one edge or both than is given, and one just inside the true gap may be missed. The edges' error also passes into the formation energies of charged states, and of those with a shallow or localised carrier."], "on_the_method": {"known_error": "This sort of defect wasn't checked systematically, but donors' levels deeper than 0.1 eV were 0.4 eV from measured ones on average, and anion vacancies' 0.6 eV; formation energies were 0.5 eV off for Schottky and Frenkel pairs, nearly all in halides, and a like calculation of neutral oxygen vacancies was 0.8 eV off."}}, "run_times": {"this_property": ["Our DFT code, r²SCAN single point, 2 runs (72 atoms): 16 s (18 k-points) and 21 s (60 k-points) on 16 vCPUs.", "Our DFT code, r²SCAN single point with band energies, 4 runs (72 atoms): from 16 s (32 k-points, bands at 4 k-points) to 39 s (18 k-points, bands at 23 k-points) on 16 vCPUs, summing to 1.8 min.", "Our DFT code, HSE06 single point with band energies (72 atoms, 18 k-points, bands at 1 k-point): 5.2 min on 32 vCPUs (Intel Xeon).", "Our DFT code, r²SCAN DFPT Γ-point phonons, permittivity and Born charges with their ground state (72 atoms, 24 k-points, further k-points of its own for the field's response): 4.0 min on 16 vCPUs (AMD EPYC).", "pydefect, finite-size charge corrections, 9 runs: 3 s each on 4 vCPUs, summing to 27 s.", "Its runs, timed or not, include those on the perfect crystal, and any on an element, but not those behind its hull of competing phases."]}}